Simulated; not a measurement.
{"material": "amorphous SiO₂/largely crystalline HfO₂ with an oxide layer of 50% Ga and 50% Po", "family": "dipole layers between amorphous silica and largely crystalline hafnia", "design": {"dopant": "Ga", "codopant": "Po", "share": 50}, "added_cations_1e14_per_cm2": {"Ga": 3.63, "Po": 3.63}, "method": "Learned potentials made this structure. NEP89 quenched the two films, and PET-MAD relaxed them, and then, with every mass set to 25 u, melted the middle of the stack at 5000 K, held it at 3200 K for 4.5 ps, cooled it to 1400 K in 9 ps and then to 100 K, and relaxed it. r²SCAN at 500 eV (PAW, Γ point, dipole correction) then relaxed it for up to 12 steps, towards 0.12 eV/Å. Atoms tagged 0 stayed where the potentials put them, and those tagged 2 moved as one body. The undoped stacks' and crystalline oxides' values were calculated beforehand in the DFT code, with the same PAW files. A threshold shift is the vacuum step of a blank, which is the same stack with a layer of HfO₂, less this stack's.", "check_against_measurements": "This method missed its check: for six elements, differences between mean shifts were 0.32 V off, where 0.25 was allowed and predicting no change gives 0.44. That supports a large change's direction, and not its size. The other quantities are unchecked. No measured shift was compared for Ga. No measured shift was compared for Po.", "limits": "There is no silicon channel, gate metal or fixed charge, and the layer was put at the interface by hand. The potentials have no explicit long-range electrostatics. PET-MAD's energies favour large dipoles more than r²SCAN's do, so it probably exaggerates differences between layers. The slab's free faces can set its gap. The melt's height is fixed by an assumed volume for each oxide, which the added thickness mostly repeats.", "note": "This is one small glass. Its step scatters from glass to glass by 0.6 to 1.2 V, depending on the layer, so only the mean of many is a prediction. A state's shares are as the DFT code divides it among the atoms, and another division would give other shares.", "zero_of_the_shifts": "The blank only adds HfO₂ to HfO₂, which should shift nothing, yet its vacuum step lies 0.26 ± 0.05 V from that of the stack with no layer, for an unknown cause. So the zero of these shifts is unsure by about that much, and those from the blank were mostly more negative than the measured ones.", "threshold_shift_of_all_cells_V": {"mean": -0.516, "standard_error": 0.066, "cells": 127, "mean_from_the_stack_with_no_layer": -0.252}, "r2SCAN": {"vacuum_step_hafnia_less_silica_eV": -0.241, "slab_gap_eV": 2.641, "highest_filled_state_shares": {"Si": 0.0, "O": 0.95, "Hf": 0.04, "Po": 0.01, "Ga": 0.0}, "lowest_empty_state_shares": {"Si": 0.04, "O": 0.48, "Hf": 0.0, "Po": 0.47, "Ga": 0.01}, "threshold_shift_V": -1.842, "largest_force_left_eV_per_angstrom": 0.145, "dopants": {"Ga": {"effective_coordination_number": 4.38, "oxygen_bond_angstrom": 1.881, "share_of_its_oxygens_on_Si": 0.29, "share_of_its_oxygens_on_Hf": 0.5}, "Po": {"effective_coordination_number": 3.29, "oxygen_bond_angstrom": 2.031, "share_of_its_oxygens_on_Si": 0.46, "share_of_its_oxygens_on_Hf": 0.38}}, "Si_O_Si_bridges": 42, "oxygens_on_one_Si": 12, "O_O_bonds": 0}, "structure_from_the_learned_potentials": {"cell_angstrom": [10.5, 10.5, 29.0], "elements": "Si Si Si O O Si O Si O O O O O Si O Si O Si O O O Si O O Si O O O O O Si Si Si O Si Si O Si O O O O Si O Si O O O O O Si Si O O O Si Si O O O Si O O Si O O O O O O O O Hf O O O Hf O O O O O O O O O O O Hf Hf O O O O Hf O Hf Hf Hf Hf Hf O O O O Hf O Hf O Hf Hf O O O O Hf O O Hf O Hf Hf Hf O O Hf Hf O Hf Hf O O O O Hf O O O O O O O O O Po O O O Po Ga O O Po O Ga O O Po O O O Ga O O Ga O", "tags": "1000001001111010101000100000111111001100000110100011111111101111011010001222122122122221111112211121212112121222112111222112211122122121112212211111111111111111111111", "positions_angstrom": [[6.144, 8.821, 11.464], [4.351, 6.326, 8.817], [2.448, 8.462, 7.968], [2.838, 4.144, 6.128], [7.627, 9.33, 5.27], [5.653, 1.527, 7.717], [5.04, 0.892, 9.054], [7.677, 0.293, 5.964], [6.146, 0.677, 6.398], [9.212, 6.978, 12.202], [3.368, 0.868, 16.716], [3.916, 6.201, 10.363], [5.032, 9.144, 12.625], [7.079, 5.138, 6.07], [7.524, 9.72, 11.256], [1.261, 4.443, 6.378], [2.173, 4.24, 10.379], [0.442, 7.311, 6.318], [5.279, 9.038, 10.098], [1.574, 8.473, 6.584], [0.241, 3.421, 5.576], [9.214, 2.897, 5.893], [7.746, 4.84, 11.528], [8.537, 1.519, 5.234], [8.112, 7.9, 5.9], [5.745, 7.101, 8.658], [7.882, 7.853, 7.521], [10.353, 6.924, 7.769], [10.04, 3.808, 10.417], [10.132, 10.337, 11.808], [0.081, 7.566, 9.275], [9.05, 10.035, 10.637], [7.937, 6.44, 11.407], [0.423, 6.188, 10.061], [7.291, 6.694, 8.51], [4.309, 4.074, 6.806], [4.406, 8.968, 16.155], [9.324, 10.236, 15.405], [3.362, 9.729, 8.316], [4.557, 2.524, 7.119], [8.149, 4.062, 5.509], [8.451, 0.153, 7.382], [8.473, 1.536, 8.251], [9.561, 8.724, 9.818], [4.2, 10.154, 9.676], [7.405, 5.312, 7.662], [1.461, 8.421, 9.235], [3.285, 7.091, 7.882], [7.002, 2.208, 8.32], [9.685, 7.836, 5.466], [4.37, 0.027, 15.74], [8.986, 3.744, 11.694], [8.17, 6.618, 9.813], [4.692, 3.906, 11.466], [9.578, 4.551, 16.283], [0.764, 10.427, 12.98], [3.642, 10.037, 12.672], [8.942, 0.876, 9.676], [2.988, 5.363, 12.727], [4.376, 4.826, 8.241], [3.39, 4.916, 11.244], [6.587, 7.288, 11.754], [3.752, 0.197, 14.182], [0.761, 4.641, 9.657], [0.984, 4.418, 7.997], [3.645, 0.234, 11.111], [2.093, 9.498, 12.663], [9.368, 2.627, 7.491], [9.205, 8.801, 16.235], [7.318, 6.586, 5.336], [1.026, 5.926, 5.74], [5.529, 4.662, 5.881], [1.276, 10.099, 19.692], [3.846, 6.479, 21.944], [6.333, 1.233, 23.703], [3.846, 9.979, 21.946], [6.501, 2.964, 19.643], [6.375, 6.48, 21.746], [1.128, 6.475, 21.767], [5.201, 4.728, 19.974], [6.332, 4.731, 23.7], [3.533, 1.226, 23.764], [5.14, 10.1, 18.309], [8.773, 8.227, 23.766], [1.087, 4.726, 23.723], [6.333, 8.236, 23.696], [9.102, 2.972, 21.952], [9.478, 1.065, 16.282], [6.602, 10.018, 19.674], [4.246, 8.215, 18.082], [5.253, 8.174, 20.04], [10.479, 4.814, 20.052], [2.873, 6.575, 18.21], [6.375, 9.986, 21.742], [2.384, 6.477, 23.347], [10.266, 2.958, 18.284], [1.387, 6.386, 19.605], [9.154, 4.732, 18.281], [10.22, 1.224, 22.246], [9.177, 1.219, 18.333], [7.626, 9.978, 23.331], [2.439, 1.333, 19.348], [1.129, 9.978, 21.766], [5.2, 1.25, 20.183], [2.556, 4.668, 19.875], [2.384, 2.975, 23.346], [9.571, 3.837, 13.163], [10.217, 4.724, 22.249], [7.732, 1.319, 19.835], [7.625, 6.477, 23.333], [2.384, 9.977, 23.347], [9.102, 9.975, 21.95], [0.108, 8.143, 20.009], [2.191, 3.887, 17.511], [6.377, 2.976, 21.744], [1.329, 3.079, 19.529], [8.172, 6.559, 18.102], [7.725, 4.66, 19.769], [7.625, 2.974, 23.332], [3.533, 8.227, 23.763], [4.964, 4.729, 22.227], [1.096, 5.352, 16.149], [6.677, 6.497, 19.6], [1.13, 2.971, 21.764], [3.848, 2.978, 21.948], [9.148, 8.372, 18.334], [3.985, 4.831, 18.172], [1.293, 1.461, 13.172], [4.963, 8.23, 22.225], [4.965, 1.229, 22.226], [1.12, 3.936, 14.762], [1.089, 8.228, 23.724], [8.771, 4.724, 23.764], [7.784, 8.266, 19.898], [10.218, 8.227, 22.249], [5.113, 4.37, 16.363], [10.482, 1.278, 20.143], [2.679, 8.907, 19.115], [1.089, 1.228, 23.724], [8.775, 1.223, 23.765], [7.934, 10.001, 18.127], [9.103, 6.476, 21.954], [3.532, 4.728, 23.762], [5.388, 6.508, 18.037], [6.043, 2.374, 11.127], [10.472, 10.053, 18.238], [7.272, 2.943, 14.93], [3.018, 5.841, 15.61], [1.93, 2.175, 15.054], [6.921, 1.239, 14.274], [5.006, 2.746, 18.173], [0.118, 9.943, 14.398], [8.995, 7.396, 14.292], [8.044, 2.396, 11.638], [4.074, 1.133, 18.504], [0.243, 6.21, 17.93], [5.752, 0.993, 15.751], [4.321, 4.97, 14.399], [0.242, 6.652, 14.871], [8.076, 10.374, 14.354], [5.763, 1.41, 12.827], [8.685, 4.156, 14.735], [7.62, 2.957, 17.79], [7.809, 5.791, 14.524], [6.181, 2.853, 16.524], [3.695, 3.007, 14.421]]}, "structure_after_r2SCAN": {"cell_angstrom": [10.5, 10.5, 29.0], "elements": "Si Si Si O O Si O Si O O O O O Si O Si O Si O O O Si O O Si O O O O O Si Si Si O Si Si O Si O O O O Si O Si O O O O O Si Si O O O Si Si O O O Si O O Si O O O O O O O O Hf O O O Hf O O O O O O O O O O O Hf Hf O O O O Hf O Hf Hf Hf Hf Hf O O O O Hf O Hf O Hf Hf O O O O Hf O O Hf O Hf Hf Hf O O Hf Hf O Hf Hf O O O O Hf O O O O O O O O O Po O O O Po Ga O O Po O Ga O O Po O O O Ga O O Ga O", "tags": "1000001001111010101000100000111111001100000110100011111111101111011010001222122122122221111112211121212112121222112111222112211122122121112212211111111111111111111111", "positions_angstrom": [[6.129, 8.882, 11.458], [4.351, 6.326, 8.817], [2.448, 8.462, 7.968], [2.838, 4.144, 6.128], [7.627, 9.33, 5.27], [5.653, 1.527, 7.717], [5.059, 0.866, 9.035], [7.677, 0.293, 5.964], [6.146, 0.677, 6.398], [9.221, 7.227, 12.147], [3.263, 1.174, 16.543], [3.866, 6.264, 10.338], [5.017, 9.256, 12.605], [7.079, 5.138, 6.07], [7.507, 9.757, 11.187], [1.261, 4.443, 6.378], [2.153, 4.249, 10.344], [0.442, 7.311, 6.318], [5.238, 9.03, 10.1], [1.574, 8.473, 6.584], [0.241, 3.421, 5.576], [9.214, 2.897, 5.893], [7.789, 4.981, 11.587], [8.537, 1.519, 5.234], [8.112, 7.9, 5.9], [5.745, 7.101, 8.658], [7.882, 7.853, 7.521], [10.353, 6.924, 7.769], [9.993, 3.832, 10.353], [10.128, 10.353, 11.756], [0.077, 7.575, 9.271], [9.047, 10.047, 10.596], [7.959, 6.565, 11.43], [0.408, 6.198, 10.06], [7.291, 6.694, 8.51], [4.309, 4.074, 6.806], [4.262, 9.222, 16.031], [9.297, 10.493, 15.267], [3.362, 9.729, 8.316], [4.557, 2.524, 7.119], [8.149, 4.062, 5.509], [8.451, 0.153, 7.382], [8.473, 1.536, 8.251], [9.555, 8.75, 9.756], [4.191, 10.158, 9.661], [7.405, 5.312, 7.662], [1.466, 8.416, 9.236], [3.285, 7.091, 7.882], [7.002, 2.208, 8.32], [9.685, 7.836, 5.466], [4.286, 0.282, 15.637], [8.896, 3.766, 11.591], [8.157, 6.66, 9.816], [4.651, 4.075, 11.533], [9.511, 4.872, 16.128], [0.778, 10.562, 12.884], [3.622, 10.144, 12.632], [8.986, 0.89, 9.652], [2.827, 5.517, 12.651], [4.376, 4.826, 8.241], [3.3, 5.009, 11.227], [6.57, 7.36, 11.772], [3.705, 0.409, 14.067], [0.734, 4.652, 9.641], [0.984, 4.418, 7.997], [3.651, 0.322, 11.062], [2.085, 9.585, 12.605], [9.368, 2.627, 7.491], [9.144, 9.067, 16.084], [7.318, 6.586, 5.336], [1.026, 5.926, 5.74], [5.529, 4.662, 5.881], [1.185, 10.428, 19.5], [3.756, 6.844, 21.732], [6.243, 1.597, 23.491], [3.756, 10.343, 21.734], [6.429, 3.304, 19.456], [6.286, 6.844, 21.534], [1.038, 6.84, 21.555], [5.117, 5.066, 19.758], [6.242, 5.095, 23.489], [3.444, 1.59, 23.552], [4.958, 10.406, 18.158], [8.683, 8.591, 23.555], [0.998, 5.09, 23.512], [6.243, 8.6, 23.484], [9.013, 3.337, 21.74], [9.416, 1.366, 16.082], [6.497, 10.365, 19.466], [4.092, 8.488, 17.958], [5.145, 8.504, 19.829], [10.414, 5.187, 19.845], [2.745, 6.85, 17.864], [6.285, 10.351, 21.53], [2.295, 6.841, 23.135], [10.178, 3.305, 18.114], [1.34, 6.824, 19.391], [9.084, 5.094, 18.128], [10.13, 1.588, 22.035], [9.102, 1.558, 18.161], [7.536, 10.342, 23.119], [2.339, 1.644, 19.155], [1.04, 10.342, 21.554], [5.11, 1.614, 19.964], [2.478, 5.073, 19.672], [2.295, 3.339, 23.134], [9.453, 3.63, 13.071], [10.128, 5.088, 22.037], [7.646, 1.658, 19.645], [7.536, 6.841, 23.122], [2.295, 10.341, 23.135], [9.012, 10.339, 21.738], [-0.057, 8.504, 19.819], [2.122, 4.17, 17.364], [6.288, 3.34, 21.532], [1.248, 3.461, 19.343], [8.071, 6.903, 17.907], [7.64, 5.004, 19.582], [7.536, 3.338, 23.121], [3.443, 8.591, 23.551], [4.874, 5.093, 22.016], [1.074, 5.613, 16.037], [6.587, 6.838, 19.408], [1.04, 3.335, 21.553], [3.758, 3.342, 21.736], [9.051, 8.706, 18.179], [3.912, 5.157, 17.997], [1.321, 1.595, 12.972], [4.873, 8.595, 22.013], [4.875, 1.593, 22.015], [1.008, 4.136, 14.679], [0.999, 8.592, 23.512], [8.682, 5.088, 23.553], [7.661, 8.616, 19.699], [10.129, 8.591, 22.037], [5.074, 4.68, 16.161], [10.388, 1.597, 19.929], [2.464, 8.959, 19.106], [0.999, 1.592, 23.512], [8.685, 1.587, 23.554], [7.843, 10.352, 17.932], [9.013, 6.84, 21.743], [3.442, 5.092, 23.55], [5.277, 6.839, 17.847], [5.837, 2.471, 11.06], [10.41, 10.383, 18.023], [7.181, 3.164, 14.782], [2.954, 6.084, 15.396], [1.85, 2.384, 14.865], [6.884, 1.429, 14.218], [4.916, 3.078, 17.967], [0.134, 10.184, 14.328], [8.977, 7.577, 14.224], [7.837, 2.553, 11.265], [3.98, 1.49, 18.332], [0.157, 6.567, 17.741], [5.685, 1.213, 15.654], [4.235, 5.159, 14.239], [0.255, 6.922, 14.701], [8.063, 10.587, 14.191], [5.755, 1.528, 12.748], [8.681, 4.292, 14.607], [7.544, 3.277, 17.607], [7.838, 5.934, 14.283], [6.103, 3.145, 16.368], [3.615, 3.199, 14.272]]}, "run_times": ["melt and quench of 2 cells with the learned potential PET-MAD, 64 runs (166 atoms): 2,006 to 6,921 s each on 4 vCPUs (AMD EPYC, Intel Xeon).", "r²SCAN relaxation, 128 runs (166 atoms): 451 to 1,874 s each on 16 vCPUs (AMD EPYC, Intel Xeon).", "HSE06 single point, 4 runs (166 atoms): 658 to 1,834 s each on 16 vCPUs (AMD EPYC, Intel Xeon)."]}